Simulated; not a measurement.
{"formula": "NbPt", "space_group": "Pmma", "property": "surface energy and work function", "of": {"face": "(1 0 0)", "termination": "NbPt, with NbPt at 2.32 Å beneath it as cut"}, "method": {"name": "r²SCAN on a slab", "program": "dft", "known_error": "In our r²SCAN tests on four faces of Fe and Ni, work functions were 0.25 to 1.0 eV too low, and Fe's mean surface energy matched measurement; other magnets' are untested."}, "notes": ["The slab was started in the crystal's magnetic order, and no other was tried at the face.", "The surface stress is rough: in our test on one face of a metal, it went from 0.8 to 1.9 N/m with the mesh and the thickness.", "The cut breaks 28.6 Nb–Pt (2.81 Å), 7.1 Nb–Nb (2.94 Å) and 7.1 Pt–Pt (2.90 Å) bonds per nm², for the two new faces together.", "The slab is bare and stoichiometric. A learned potential (PET-OMat) chose its cut and starting positions, from which r²SCAN relaxed it. A reconstruction may have been missed, and no other thickness was tried.", "The values leave out spin–orbit coupling.", "The remaining notes are on the crystal's structure and ground state.", "A real form can lie above another if it is made at high pressure or temperature. DFT can also misrank two forms, as r²SCAN puts rutile above anatase, and hcp Co above bcc."], "caution": "The crystal's structure or ground state is in some doubt; see the notes after the results.", "structure": {"cell": {"a": 4.644, "b": 2.781, "c": 5.036}, "sites": [["Nb", "2e", 0.25, 0, 0.1795], ["Pt", "2f", 0.25, 0.5, 0.6727]], "relaxed_in": "r²SCAN", "starting_structure": "a calculated one from the Materials Project", "slab": {"atoms": 12, "thickness_A": 13.9, "surface_cell": {"a": 2.78, "b": 5.04, "gamma": 90.0}}}, "values": {"surface_energy_J_per_m2": 2.28, "work_function_eV": 4.67, "tensile_surface_stress_averaged_over_directions_N_per_m": 2.9, "outer_atoms_move_out_from_slab_middle_A": {"Nb": -0.1, "Pt": -0.01}}, "ground_state": {"method": "r²SCAN", "program": "dft", "energy_above_hull_meV_per_atom": 20, "magnetic_order": "ferromagnetic", "kind_of_order_is_decided_in_this_method": false}, "notes_on_the_results": {"notes": ["The remaining notes are on the crystal's structure and ground state.", "The crystal lies 20 meV per atom above another structure of this formula, one built by analogy with a form of VPt, in space group P4/mmm.", "The magnetic order is undecided, since the lowest states are too close to rank with confidence. DFT often gives a metal weak moments that the real one lacks, so this one's may not be real."]}, "run_times": {"this_property": ["The learned potential PET-OMat, first guess at the structure, which DFT may not use (4 atoms): 9 s on 4 vCPUs (AMD EPYC).", "The learned potential PET-OMat, screening and relaxations of candidate slabs, 3 runs (at most 96 atoms): from 15 s (1 face) to 45 s (12 faces) on 16 vCPUs, summing to 83 s.", "r²SCAN relaxation in a fixed cell, 4 runs (spin-polarised, cell with vacuum): from 3.0 min (12 atoms, 104 k-points, 3 steps) to 12 min (12 atoms, 104 k-points, 6 steps) on 16 vCPUs (AMD EPYC), summing to 23 min.", "r²SCAN single point, 6 runs: from 20 s (4 atoms, 3,120 k-points, spin-polarised) to 92 s (12 atoms, 220 k-points, spin-polarised, cell with vacuum) on 16 vCPUs (AMD EPYC), summing to 5.5 min.", "r²SCAN single point (4 atoms, 3,120 k-points): 11 s on 4 vCPUs (AMD EPYC).", "Together these used 8.0 vCPU-hours.", "These runs were for 3 cuts of its faces together."]}}